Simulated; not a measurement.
{"formula": "WMoS4", "space_group": "P-3m1", "property": "point defect", "of": {"defect": "Re on Mo's site"}, "method": {"name": "HSE06 supercell at one k-point, with the atoms held where r²SCAN+rVV10 left them after a search in PBEsol, and corrected for its size", "program": "VASP 6.6.1, with our DFT code for the band gap and the permittivities, and pydefect 0.10.1 for the correction", "known_error": "Twenty donors' levels were 0.13 eV from measured ones on average, but the eight deeper than 0.1 eV were 0.3 off and the worst 1.2."}, "notes": ["Charges from +3 to −1 were calculated, in a supercell of 108 atoms whose images lie 9.5 Å apart. There, at one mean-value k-point, away from Γ, VASP relaxed 16 defect structures with PBEsol, and then, with r²SCAN+rVV10, the best at each charge that the defect held. A relaxation stops, often at its first step in the second functional, once it is predicted to gain under 4 meV more in the first or 8 meV in the second, and that gain is counted. One that runs out of steps may have up to 50 meV left. The size correction (after Kumagai and Oba) uses a static permittivity of 5.6 to 14.0 by axis."], "caution": "Some of these results are doubtful; see the notes after them.", "values": {"stable_charges": null, "transition_levels": null}, "structure": {"cell": {"a": 3.172, "c": 24.925}, "sites": [["W", "2d", "1/3", "2/3", 0.1253], ["Mo", "2d", "1/3", "2/3", 0.6247], ["S", "2d", "1/3", "2/3", 0.3128], ["S", "2d", "1/3", "2/3", 0.4377], ["S", "2d", "1/3", "2/3", 0.8121], ["S", "2d", "1/3", "2/3", 0.9374]], "relaxed_in": "r²SCAN+rVV10", "starting_structure": "a calculated one from the Alexandria database"}, "ground_state": {"method": "r²SCAN+rVV10", "program": "our DFT code", "energy_above_hull_meV_per_atom": 0, "magnetic_order": "none"}, "notes_on_the_results": {"notes": ["VASP then ran HSE06 on three of the defect's structures and on the perfect cell, with the atoms held. Those are the states that were stable in r²SCAN or might become so, and the hybrid hasn't tested any other charge. The valence-band top is the perfect cell's highest level, moved by r²SCAN's step from its k-point to the true top, and the gap of 1.3 eV is HSE06's by our DFT code. These values leave out spin–orbit coupling, which narrows the ground state's gap by 0.02 eV.", "Its levels in HSE06 aren't settled, since not every run finished soundly.", "Counting from the valence-band top, the study from r²SCAN+rVV10's energies, in the same gap, has (+1/0) at 0.89 eV; (0/−1) at 1.33 eV.", "These further numbers aren't settled. HSE06 has only a state at a charge of +1, and so no level.", "The remaining notes are on the crystal's structure and ground state.", "The crystal's relaxation moved far from the starting structure.", "At its size, the gap in r²SCAN+rVV10 is typically 20 to 40% too narrow, by our tests, and can be under half the real one."]}, "run_times": {"this_property": ["Our DFT code, r²SCAN single point, 2 runs (12 atoms): 4 s (49 k-points) and 21 s (225 k-points) on 4 vCPUs.", "Our DFT code, r²SCAN single point with band energies (12 atoms, 144 k-points, bands at 122 k-points): 8 s on 16 vCPUs (AMD EPYC).", "Our DFT code, r²SCAN single point with band energies, 3 runs (12 atoms, 144 k-points): from 6 s (bands at 21 k-points) to 20 s (bands at 17 k-points) on 4 vCPUs, summing to 34 s.", "Our DFT code, HSE06 single point with band energies (12 atoms, 144 k-points, bands at 1 k-point): 1.9 min on 16 vCPUs (AMD EPYC).", "Our DFT code, HSE06 single point (12 atoms, 144 k-points): 61 s on 16 vCPUs (AMD EPYC).", "Our DFT code, r²SCAN DFPT Γ-point phonons, permittivity and Born charges with their ground state (12 atoms, 144 k-points, further k-points of its own for the field's response): 44 s on 16 vCPUs (AMD EPYC).", "pydefect, finite-size charge corrections, 26 runs: 2 to 7 s each on 4 vCPUs, summing to 87 s.", "Its runs, timed or not, include those on the perfect crystal, and the semilocal search for the defect's structures."]}}